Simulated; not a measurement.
{"formula": "YPS4", "space_group": "I4_1/acd", "property": "point defect", "of": {"defect": "O on S's site", "site": ["S", "32g", 0.0661, 0.0043, 0.8391]}, "method": {"name": "HSE06 supercell at one k-point, with the atoms held where r²SCAN left them after a search in PBEsol, and corrected for its size", "program": "VASP 6.6.1, with our DFT code for the band gap and the permittivities, and pydefect 0.10.1 for the correction"}, "notes": ["An electron that might trap itself beside it wasn't sought. Only the nearest neighbours are listed, so longer bonds may be left out.", "The remaining notes are on the crystal's structure and ground state.", "The gap in r²SCAN is typically 20 to 30% too narrow, by our tests."], "caution": "Some of these results are doubtful; see the notes after them.", "structure": {"origin_choice": 2, "cell": {"a": 10.74, "c": 19.095}, "sites": [["Y", "8a", 0, 0.25, 0.375], ["Y", "8b", 0, 0.25, 0.125], ["P", "16e", 0.0377, 0, 0.25], ["S", "32g", 0.0661, 0.0043, 0.8391], ["S", "32g", 0.0882, 0.1133, 0.0034]], "relaxed_in": "r²SCAN", "starting_structure": "a measured one from the Crystallography Open Database"}, "values": {"host_band_gap_eV": 3.21, "stable_charges": null, "transition_levels": [{"charges": "+1/0", "above_valence_band_eV": null, "below_conduction_band_eV": null}, {"charges": "0/-2", "above_valence_band_eV": null, "below_conduction_band_eV": null}]}, "ground_state": {"method": "r²SCAN", "program": "our DFT code", "energy_above_hull_meV_per_atom": 0, "magnetic_order": "none"}, "notes_on_the_results": {"notes": ["Charges from +2 to −2 were calculated, in a supercell of 48 atoms whose images lie 10.7 Å apart. There, at one mean-value k-point, away from Γ, VASP relaxed 19 defect structures with PBEsol, and then, with r²SCAN, the best at each charge that the defect held. A relaxation stops, often at its first step in the second functional, once it is predicted to gain under 4 meV more in the first or 8 meV in the second, and that gain is counted. One that runs out of steps may have up to 50 meV left. The size correction (after Kumagai and Oba) uses a static permittivity of 10.3 to 11.8 by axis. Of two sites it is on the one that is lowest at a charge of 0, by 0.09 eV in PBEsol. Its other charges were started only there, and on another site its levels may differ.", "VASP then ran HSE06 on four of the defect's structures and on the perfect cell, with the atoms held. Those are the states that were stable in r²SCAN or might become so, and the hybrid hasn't tested any other charge. The valence-band top is the perfect cell's highest level, moved by r²SCAN's step from its k-point to the true top, and the gap of 3.2 eV is HSE06's by our DFT code.", "The study in r²SCAN has these doubts. At a charge of −2, but for the move of the conduction-band bottom to HSE06's, electrons are bound hardly more deeply than in the perfect crystal, if at all, and may lie on the host. So that charge isn't counted. A hole traps itself beside it by 0.27 eV, and in the perfect crystal by 0.20 eV, so the defect hardly binds it, and the energy and levels at a charge of +1 aren't counted. Whether a charge more negative than 0 is stable isn't known, since that turns on an energy that this method can't give. The hybrid ran only on its structures, so a level beside a charge of +1 and −2 isn't settled here either.", "As the Fermi level rises through the gap, the defect's charge seems to go from +1 to 0, then −2. (+1/0) isn't settled, and came out 0.05 eV above the valence-band top and 3.16 eV below the conduction-band bottom. (0/−2) isn't settled, and came out 2.99 eV above the valence-band top and 0.22 eV below the conduction-band bottom. It takes more than one electron at once (negative U), and there the charge −1 lies 0.24 eV higher.", "Counting from the valence-band top, the study from r²SCAN's energies, in the same gap, has (+1/0) at 0.27 eV; (0/−2) at 2.97 eV. That study's energy at a charge of +1 isn't plain r²SCAN's, whose self-interaction tends to spread a carrier. The trapped hole's energy is taken from its orbital, as calculated in the same structure without that carrier. Not all of that study's levels are settled.", "At a charge of 0, it has 1 P at 1.55 Å and 1 Y at 2.23 Å, where S had 1 P at 2.03 Å and 2 Y at 2.82 to 2.90 Å (of which 1 Y is now 3.55 Å away), and lies 0.6 Å off the site. At a charge of +1, with one unpaired electron and 78% of the atoms' spin on two S, it has 1 P at 1.55 Å and 1 Y at 2.22 Å, where S had 1 P at 2.03 Å and 2 Y at 2.82 to 2.90 Å (of which 1 Y is now 3.55 Å away), and lies 0.6 Å off the site. At a charge of −2, it has 1 P at 1.55 Å and 1 Y at 2.25 Å, where S had 1 P at 2.03 Å and 2 Y at 2.82 to 2.90 Å (of which 1 Y is now 3.53 Å away), and lies 0.5 Å off the site.", "That near the conduction-band bottom, and at so high a charge, (0/−2) may not lie in the gap at all, given the error of the correction for the cell's size.", "HSE06 often makes so wide a gap too narrow, by a few tenths of an eV or, in the widest, by over 2 eV, so levels may lie further from one edge or both than is given, and one just inside the true gap may be missed.", "The remaining notes are on the crystal's structure and ground state.", "Only estimates put some other structures of this formula higher, so one may still be lower. They rest on stored DFT results in our DFT code's r²SCAN+rVV10, shifted by a fit to the scale of our DFT code's r²SCAN. Only the shift depends on structures that a learned potential relaxed."], "on_the_method": {"known_error": "This sort of defect wasn't checked systematically, but donors' levels deeper than 0.1 eV were 0.3 eV from measured ones on average, and anion vacancies' 0.5 eV."}}, "run_times": {"this_property": ["Our DFT code, r²SCAN single point (48 atoms, 16 k-points): 24 s on 4 vCPUs (Intel Xeon).", "Our DFT code, HSE06 single point with band energies (48 atoms, 2×2×2 k-mesh, bands at 2 k-points): 3.5 min on 32 vCPUs (Intel Xeon).", "Our DFT code, r²SCAN single point with band energies (48 atoms, 16 k-points, bands at 4 k-points): 15 s on 16 vCPUs (Intel Xeon).", "Our DFT code, r²SCAN DFPT Γ-point phonons, permittivity and Born charges with their ground state (48 atoms, 16 k-points, further k-points of its own for the field's response): 2.5 min on 16 vCPUs (AMD EPYC).", "pydefect, finite-size charge corrections, 32 runs: 2 to 4 s each on 4 vCPUs (AMD EPYC), summing to 89 s.", "Its runs, timed or not, include those on the perfect crystal, and the semilocal search for the defect's structures."]}}